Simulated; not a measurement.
{"formula": "Ca2SnO2S2", "space_group": "C2/m", "property": "surface energy and band edges", "of": {"face": "(0 0 1)", "termination": "S, with Ca at 0.32 Å beneath it as cut"}, "method": {"name": "r²SCAN on a slab, with HSE06 for the band edges that are marked so", "program": "dft", "known_error": "In our tests on ten faces, ionisation energies were on average 0.4 eV off in HSE06 and 0.8 in r²SCAN, and up to 1.1 and 1.7 too low (MgO), and seven faces' affinities 0.3 and 0.4 eV off on average, and up to 0.9 and 1.2; the surface energy is untested."}, "notes": ["The cut breaks 18.0 Ca–S (3.06 Å) bonds per nm², for the two new faces together.", "The slab is bare and stoichiometric. A learned potential (PET-OMat) chose its cut and starting positions, from which r²SCAN relaxed it, with its middle held. A reconstruction may have been missed.", "The values leave out spin–orbit coupling.", "The remaining notes are on the crystal's structure and ground state.", "The gap in r²SCAN is typically 20 to 30% too narrow, by our tests."], "values": {"surface_energy_J_per_m2": 0.44, "ionisation_energy_eV": 5.11, "electron_affinity_eV": 2.35, "ionisation_energy_hse06_eV": 5.49, "electron_affinity_hse06_eV": 2.08, "gap_at_face_eV": 2.76, "tensile_surface_stress_averaged_over_directions_N_per_m": 1.1, "outer_atoms_move_out_from_slab_middle_A": {"S": 0.01}}, "structure": {"cell": {"a": 11.977, "b": 3.708, "c": 6.76, "beta": 122.36}, "sites": [["Ca", "4i", 0.1956, 0, 0.7405], ["Sn", "2a", 0, 0, 0], ["O", "4i", 0.1849, 0, 0.0724], ["S", "4i", 0.436, 0, 0.6849]], "relaxed_in": "r²SCAN", "starting_structure": "a calculated one from the Alexandria database", "slab": {"atoms": 28, "thickness_A": 22.8, "surface_cell": {"a": 3.71, "b": 6.27, "gamma": 107.2}}}, "ground_state": {"method": "r²SCAN", "program": "dft", "energy_above_hull_meV_per_atom": 64, "magnetic_order": "none"}, "run_times": {"this_property": ["The learned potential PET-OMat, first guess at the structure, which DFT may not use (7 atoms): 11 s on 4 vCPUs (AMD EPYC).", "The learned potential PET-OMat, screening and relaxations of candidate slabs, 3 runs (at most 128 atoms): from 38 s (1 face) to 4.5 min (14 faces) on 16 vCPUs (AMD EPYC), summing to 6.0 min.", "r²SCAN relaxation in a fixed cell, 6 runs (cell with vacuum): from 12 s (28 atoms, 15 k-points, 4 steps) to 27 s (42 atoms, 9 k-points, 6 steps) on 16 vCPUs (AMD EPYC), summing to 99 s.", "r²SCAN single point, 7 runs: from 8 s (7 atoms, 108 k-points) to 23 s (21 atoms, 36 k-points, cell with vacuum) on 4 vCPUs (AMD EPYC), summing to 1.7 min.", "r²SCAN single point, 5 runs (cell with vacuum): from 12 s (21 atoms, 36 k-points) to 20 s (42 atoms, 12 k-points) on 16 vCPUs (AMD EPYC), summing to 79 s.", "r²SCAN single point with band energies, 3 runs (cell with vacuum): from 20 s (28 atoms, 36 k-points, bands at 32 k-points) to 41 s (42 atoms, 12 k-points, bands at 20 k-points) on 16 vCPUs (AMD EPYC), summing to 85 s.", "r²SCAN single point with band energies, 2 runs (7 atoms, bands at 1 k-point): 5 s (72 k-points) and 5 s (54 k-points) on 4 vCPUs (AMD EPYC).", "HSE06 single point with band energies (7 atoms, 72 k-points, bands at 4 k-points): 11 s on 16 vCPUs (AMD EPYC).", "HSE06 single point, 3 runs (cell with vacuum): from 24 s (21 atoms, 8 k-points) to 26 s (28 atoms, 4 k-points) on 16 vCPUs (AMD EPYC), summing to 75 s.", "Together these used 3.3 vCPU-hours.", "These runs were for 3 cuts of its faces together."]}}